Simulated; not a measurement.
{"formula": "MgSiO3", "space_group": "Pbca", "property": "vacancy", "of": {"defect": "O vacancy", "site": ["O", "8c", 0.1674, 0.1969, 0.7213], "charge": 0}, "method": {"name": "r²SCAN supercell, relaxed in a fixed cell", "program": "dft", "known_error": "In 25 pure metals the vacancy's energy was 0.3 eV from the measured one on average and up to 1.1 eV off, and O's in twelve oxides 0.8 eV and up to 1.9; no alloy or metallic compound was checked, and of magnetic compounds only two oxides, whose O vacancies were 0.3 and 0.9 eV too high."}, "notes": ["It is in a supercell of 160 atoms that repeats every 10.2 Å.", "In the compound the chemical potential of O is at most its element's, and wherever it is lower, the vacancy costs less by as much.", "Only the neutral defect was calculated, though in a crystal with a gap a charged one may cost less.", "An element's sites are numbered in the order in which the structure lists them.", "The remaining notes are on the crystal's structure and ground state.", "The gap in r²SCAN is typically 20 to 30% too narrow, by our tests."], "values": {"formation_energy_with_its_atom_put_in_its_element_eV": 6.01, "the_same_with_no_atom_moved_eV": 6.83, "element_as": "O₂ molecules", "change_of_net_moment_muB": 0.0}, "structure": {"cell": {"a": 5.174, "b": 18.238, "c": 8.811}, "sites": [["Mg", "8c", 0.1359, 0.1241, 0.1543], ["Mg", "8c", 0.143, 0.1232, 0.5128], ["Si", "8c", 0.0497, 0.7284, 0.6582], ["Si", "8c", 0.2004, 0.0265, 0.8373], ["O", "8c", 0.0327, 0.6833, 0.1596], ["O", "8c", 0.0412, 0.6889, 0.4973], ["O", "8c", 0.1062, 0.5525, 0.6939], ["O", "8c", 0.1674, 0.1969, 0.7213], ["O", "8c", 0.1882, 0.5674, 0.9827], ["O", "8c", 0.1987, 0.5623, 0.3402]], "relaxed_in": "r²SCAN", "starting_structure": "a measured one from the Crystallography Open Database"}, "ground_state": {"method": "r²SCAN", "program": "dft", "energy_above_hull_meV_per_atom": 0, "magnetic_order": "none"}, "notes_on_the_results": {"notes": ["Of the sites that DFT relaxed, the cheapest is O4.", "Relaxing moves the nearest atoms: 2 Si by 0.22 Å inwards on average. The distances that shorten by 0.4 Å or more, to under 3.6 Å, are 1 Si–Si from 3.05 to 2.53 Å and 1 O–Si from 4.08 to 3.59 Å.", "The crystal's gap in r²SCAN is 5.69 eV, and the vacancy leaves 2.0 electrons in it, about 0.7 eV above the valence band.", "A learned potential (PET-OMat) gave DFT its first guesses, and found no other low minimum by pushing the atoms around this vacancy. From the undistorted crystal, DFT reached the same energy. Also relaxed: O2, 0.12 eV higher (its largest move is Si's 0.22 Å and its highest filled level lies about 1.9 eV above the valence band); O5, 0.13 eV higher (its largest move is Si's 0.20 Å and its highest filled level lies about 1.6 eV above the valence band); O3, 0.32 eV higher (its largest move is O's 0.25 Å and its highest filled level lies about 0.7 eV above the valence band); O1, 0.44 eV higher; O6, 0.53 eV higher."]}, "run_times": {"this_property": ["Choice of a supercell: 1 s on 16 vCPUs (Intel Xeon).", "The learned potential PET-OMat, relaxations of a supercell with a vacancy (159 atoms, 6 defect positions): 4.7 min on 16 vCPUs (AMD EPYC).", "r²SCAN relaxation in a fixed cell, 8 runs (4 k-points): from 44 s (159 atoms, 5 steps) to 78 s (159 atoms, 8 steps) on 16 vCPUs (AMD EPYC), summing to 7.5 min.", "r²SCAN single point, 24 runs: from 24 s (80 atoms, 32 k-points) to 2.4 min (159 atoms, 16 k-points) on 16 vCPUs (AMD EPYC), summing to 25 min.", "r²SCAN single point (80 atoms, 8 k-points): 26 s on 4 vCPUs (AMD EPYC).", "Together these used 9.9 vCPU-hours.", "Its runs, timed or not, include those on the perfect crystal, but not any shared ones behind its element's energy."]}}